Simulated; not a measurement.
{"material": "amorphous SiO₂/largely crystalline HfO₂ with an oxide layer of 50% Ac and 50% Sn", "family": "dipole layers between amorphous silica and largely crystalline hafnia", "design": {"dopant": "Ac", "codopant": "Sn", "share": 50}, "added_cations_1e14_per_cm2": {"Ac": 3.63, "Sn": 3.63}, "method": "Learned potentials made this structure. NEP89 quenched the two films, and PET-MAD relaxed them, and then, with every mass set to 25 u, melted the middle of the stack at 5000 K, held it at 3200 K for 4.5 ps, cooled it to 1400 K in 9 ps and then to 100 K, and relaxed it. r²SCAN at 500 eV (PAW, Γ point, dipole correction) then relaxed it for up to 12 steps, towards 0.12 eV/Å. Atoms tagged 0 stayed where the potentials put them, and those tagged 2 moved as one body. The undoped stacks' and crystalline oxides' values were calculated beforehand in the DFT code, with the same PAW files. A threshold shift is the vacuum step of a blank, which is the same stack with a layer of HfO₂, less this stack's.", "check_against_measurements": "This method missed its check: for six elements, differences between mean shifts were 0.32 V off, where 0.25 was allowed and predicting no change gives 0.44. That supports a large change's direction, and not its size. The other quantities are unchecked. No measured shift was compared for Ac. No measured shift was compared for Sn.", "limits": "There is no silicon channel, gate metal or fixed charge, and the layer was put at the interface by hand. The potentials have no explicit long-range electrostatics. PET-MAD's energies favour large dipoles more than r²SCAN's do, so it probably exaggerates differences between layers. The slab's free faces can set its gap. The melt's height is fixed by an assumed volume for each oxide, which the added thickness mostly repeats.", "note": "This is one small glass. Its step scatters from glass to glass by 0.6 to 1.2 V, depending on the layer, so only the mean of many is a prediction. A state's shares are as the DFT code divides it among the atoms, and another division would give other shares.", "zero_of_the_shifts": "The blank only adds HfO₂ to HfO₂, which should shift nothing, yet its vacuum step lies 0.26 ± 0.05 V from that of the stack with no layer, for an unknown cause. So the zero of these shifts is unsure by about that much, and those from the blank were mostly more negative than the measured ones.", "threshold_shift_of_all_cells_V": {"mean": -0.503, "standard_error": 0.077, "cells": 111, "mean_from_the_stack_with_no_layer": -0.244}, "left_out_of_the_mean_because": "the gap was under 0.2 eV", "r2SCAN": {"vacuum_step_hafnia_less_silica_eV": -0.651, "slab_gap_eV": 0.025, "highest_filled_state_shares": {"O": 0.89, "Si": 0.02, "Hf": 0.02, "Ac": 0.01, "Sn": 0.07}, "lowest_empty_state_shares": {"O": 0.61, "Si": 0.02, "Hf": 0.01, "Ac": 0.01, "Sn": 0.35}, "threshold_shift_V": -0.638, "largest_force_left_eV_per_angstrom": 0.079, "dopants": {"Ac": {"effective_coordination_number": 5.28, "oxygen_bond_angstrom": 2.513, "share_of_its_oxygens_on_Si": 0.48, "share_of_its_oxygens_on_Hf": 0.57}, "Sn": {"effective_coordination_number": 4.75, "oxygen_bond_angstrom": 2.042, "share_of_its_oxygens_on_Si": 0.2, "share_of_its_oxygens_on_Hf": 0.8}}, "Si_O_Si_bridges": 42, "oxygens_on_one_Si": 12, "O_O_bonds": 0}, "structure_from_the_learned_potentials": {"cell_angstrom": [10.5, 10.5, 30.0], "elements": "O O O Si O Si Si Si Si O O O Si O O Si O O Si O Si O O Si O Si O Si O Si O O O O O Si O O Si O Si O O O O O O Si O O O O O O O Si O Si Si Si Si O Si O O O O O Si O O O O Hf O Hf Hf O O O O O O O O O Hf Hf O O O Hf O Hf O O O O Hf O Hf O O O Hf O Hf Hf O O O O Hf Hf Hf O Hf Hf O Hf O O O Hf Hf Hf O O O Hf O Hf O O O O O O O O Hf O O O O O Ac O Ac Sn Ac O O O Sn O Sn O Ac O O O O O Sn O", "tags": "1010011110010111110000110000100011111101010100100001000111101011010101002212212212222111212111222221221121112122122111121111221212211121211112221111111111111111111111", "positions_angstrom": [[4.22, 3.126, 11.876], [8.64, 5.703, 7.739], [2.263, 9.774, 9.174], [5.654, 4.928, 6.93], [6.681, 10.021, 9.039], [6.003, 0.968, 9.348], [0.069, 3.115, 11.649], [2.933, 4.069, 11.898], [1.403, 4.686, 9.432], [6.353, 4.644, 8.376], [8.553, 8.902, 7.621], [9.855, 1.612, 11.756], [1.719, 0.686, 8.72], [5.141, 6.494, 13.116], [0.547, 7.113, 13.106], [0.521, 7.873, 11.718], [4.644, 0.611, 10.145], [0.214, 9.53, 11.824], [2.967, 1.622, 6.151], [2.766, 3.223, 5.84], [8.082, 9.222, 9.118], [2.188, 3.916, 8.209], [7.692, 7.779, 9.778], [10.317, 0.294, 10.875], [8.873, 7.211, 5.592], [7.969, 4.474, 8.586], [9.904, 9.843, 5.58], [2.728, 4.519, 6.794], [5.472, 3.276, 15.56], [0.227, 0.651, 6.121], [0.451, 7.987, 6.962], [4.494, 1.259, 5.658], [7.037, 5.049, 14.207], [9.178, 10.161, 9.896], [8.247, 5.065, 10.087], [2.802, 8.343, 9.61], [1.014, 1.143, 10.098], [7.605, 6.582, 12.133], [8.563, 2.838, 6.198], [3.328, 10.246, 12.22], [8.208, 5.837, 6.168], [6.876, 1.988, 10.249], [2.876, 1.287, 7.745], [8.168, 3.163, 15.531], [8.455, 3.114, 7.812], [5.592, 3.574, 6.064], [1.667, 3.04, 12.179], [9.53, 8.482, 6.408], [0.432, 0.506, 7.737], [6.58, 5.996, 6.121], [1.726, 0.815, 5.459], [1.828, 7.732, 10.75], [4.114, 5.325, 7.055], [0.811, 6.047, 8.748], [7.326, 1.817, 5.783], [6.74, 6.499, 13.487], [5.927, 9.792, 12.098], [4.556, 9.867, 11.249], [3.95, 6.102, 14.124], [1.43, 6.865, 7.496], [6.835, 3.476, 14.683], [1.761, 5.754, 6.345], [8.356, 6.62, 10.699], [0.249, 3.774, 10.127], [8.563, 4.352, 5.513], [3.031, 5.004, 13.263], [5.712, 1.647, 7.897], [4.249, 8.519, 10.31], [5.797, 2.002, 6.326], [7.01, 7.713, 14.516], [2.737, 7.598, 8.126], [9.898, 2.016, 5.817], [8.169, 2.966, 22.728], [9.643, 9.964, 24.112], [5.1, 0.15, 15.151], [9.645, 2.965, 24.112], [1.806, 8.214, 23.009], [4.848, 7.944, 20.061], [0.439, 4.713, 24.48], [2.919, 6.464, 22.725], [1.869, 3.065, 15.007], [5.64, 6.466, 22.531], [8.498, 1.216, 24.541], [3.246, 4.715, 24.539], [8.167, 6.468, 22.728], [2.51, 10.308, 18.453], [4.834, 3.809, 17.382], [8.953, 9.951, 17.689], [0.438, 8.215, 24.483], [10.488, 1.081, 17.837], [5.638, 9.965, 22.531], [3.426, 1.423, 19.485], [4.09, 10.331, 20.53], [10.077, 6.788, 17.843], [0.392, 2.964, 22.524], [5.687, 1.214, 24.488], [2.921, 2.965, 22.724], [8.498, 8.217, 24.541], [4.392, 2.964, 24.114], [6.673, 2.42, 13.432], [7.056, 1.216, 23.016], [3.245, 1.216, 24.538], [2.952, 4.779, 17.388], [1.73, 1.235, 20.806], [7.057, 4.716, 23.014], [6.768, 3.285, 17.998], [5.041, 5.947, 20.387], [2.902, 8.778, 19.69], [0.39, 9.964, 22.525], [3.252, 5.077, 20.617], [0.39, 6.465, 22.526], [8.499, 4.717, 24.54], [1.543, 2.216, 16.726], [7.054, 8.216, 23.018], [1.808, 4.713, 23.009], [3.567, 2.128, 17.356], [3.018, 6.784, 16.68], [4.027, 10.437, 16.806], [7.59, 8.477, 20.917], [4.39, 9.964, 24.115], [1.424, 8.438, 20.92], [5.134, 0.431, 18.431], [0.12, 5.461, 19.282], [6.745, 2.938, 20.012], [1.807, 1.215, 23.008], [9.643, 6.465, 24.112], [4.765, 3.019, 19.5], [5.687, 4.714, 24.485], [6.838, 1.099, 20.799], [4.39, 6.463, 24.115], [5.642, 2.964, 22.53], [9.688, 9.003, 20.887], [2.318, 0.515, 15.794], [4.186, 8.412, 17.033], [3.245, 8.215, 24.537], [7.2, 9.32, 18.448], [0.438, 1.216, 24.48], [6.689, 4.77, 20.842], [0.042, 3.701, 16.777], [9.422, 0.209, 20.077], [0.07, 1.824, 19.709], [2.918, 9.965, 22.725], [8.167, 9.966, 22.728], [5.686, 8.215, 24.49], [10.022, 8.409, 19.045], [9.858, 7.126, 10.845], [0.506, 5.131, 14.411], [8.432, 5.659, 17.436], [3.392, 1.422, 13.743], [1.975, 4.981, 19.128], [7.178, 10.36, 13.994], [5.313, 5.64, 18.414], [8.862, 2.955, 19.388], [4.591, 5.754, 15.641], [6.347, 3.489, 11.536], [1.688, 2.914, 18.916], [6.06, 9.795, 20.094], [0.975, 6.59, 16.487], [6.65, 7.383, 16.932], [9.828, 4.084, 12.657], [2.825, 7.108, 14.669], [2.458, 7.049, 18.69], [8.991, 8.177, 16.758], [2.545, 4.936, 10.589], [8.68, 3.654, 17.403], [8.228, 0.196, 16.094]]}, "structure_after_r2SCAN": {"cell_angstrom": [10.5, 10.5, 30.0], "elements": "O O O Si O Si Si Si Si O O O Si O O Si O O Si O Si O O Si O Si O Si O Si O O O O O Si O O Si O Si O O O O O O Si O O O O O O O Si O Si Si Si Si O Si O O O O O Si O O O O Hf O Hf Hf O O O O O O O O O Hf Hf O O O Hf O Hf O O O O Hf O Hf O O O Hf O Hf Hf O O O O Hf Hf Hf O Hf Hf O Hf O O O Hf Hf Hf O O O Hf O Hf O O O O O O O O Hf O O O O O Ac O Ac Sn Ac O O O Sn O Sn O Ac O O O O O Sn O", "tags": "1010011110010111110000110000100011111101010100100001000111101011010101002212212212222111212111222221221121112122122111121111221212211121211112221111111111111111111111", "positions_angstrom": [[4.299, 3.3, 11.794], [8.64, 5.703, 7.739], [2.237, 9.763, 9.169], [5.654, 4.928, 6.93], [6.681, 10.021, 9.039], [5.983, 0.955, 9.32], [0.077, 3.094, 11.593], [2.921, 4.17, 11.872], [1.397, 4.687, 9.407], [6.353, 4.644, 8.376], [8.553, 8.902, 7.621], [9.884, 1.58, 11.747], [1.719, 0.686, 8.72], [5.087, 6.606, 12.938], [0.535, 7.065, 13.074], [0.545, 7.83, 11.693], [4.628, 0.68, 10.131], [0.215, 9.479, 11.774], [2.967, 1.622, 6.151], [2.766, 3.223, 5.84], [8.082, 9.222, 9.118], [2.188, 3.916, 8.209], [7.703, 7.778, 9.77], [10.338, 0.267, 10.859], [8.873, 7.211, 5.592], [7.969, 4.474, 8.586], [9.904, 9.843, 5.58], [2.728, 4.519, 6.794], [5.553, 3.388, 15.524], [0.227, 0.651, 6.121], [0.451, 7.987, 6.962], [4.494, 1.259, 5.658], [6.972, 5.243, 14.162], [9.156, 10.173, 9.9], [8.146, 5.018, 10.136], [2.813, 8.346, 9.6], [1.025, 1.148, 10.098], [7.567, 6.625, 12.088], [8.563, 2.838, 6.198], [3.211, 10.24, 12.119], [8.208, 5.837, 6.168], [6.903, 2.013, 10.211], [2.876, 1.287, 7.745], [8.254, 3.394, 15.407], [8.455, 3.114, 7.812], [5.592, 3.574, 6.064], [1.695, 3.095, 12.136], [9.53, 8.482, 6.408], [0.432, 0.506, 7.737], [6.58, 5.996, 6.121], [1.726, 0.815, 5.459], [1.858, 7.702, 10.738], [4.114, 5.325, 7.055], [0.811, 6.047, 8.748], [7.326, 1.817, 5.783], [6.656, 6.661, 13.407], [5.855, 9.961, 12.114], [4.505, 9.916, 11.232], [3.899, 6.269, 13.988], [1.43, 6.865, 7.496], [6.874, 3.688, 14.648], [1.761, 5.754, 6.345], [8.356, 6.623, 10.691], [0.246, 3.754, 10.076], [8.563, 4.352, 5.513], [3.011, 5.082, 13.222], [5.712, 1.647, 7.897], [4.27, 8.572, 10.274], [5.797, 2.002, 6.326], [6.927, 7.884, 14.407], [2.737, 7.598, 8.126], [9.898, 2.016, 5.817], [8.179, 2.865, 22.632], [9.652, 9.864, 24.016], [5.094, 0.261, 15.139], [9.654, 2.864, 24.016], [1.815, 8.114, 22.913], [4.847, 7.891, 19.996], [0.448, 4.612, 24.384], [2.928, 6.364, 22.629], [1.83, 2.966, 14.947], [5.649, 6.366, 22.435], [8.507, 1.115, 24.445], [3.256, 4.614, 24.443], [8.177, 6.367, 22.632], [2.52, 10.294, 18.41], [4.862, 3.744, 17.387], [8.964, 9.974, 17.65], [0.448, 8.114, 24.387], [10.534, 1.059, 17.814], [5.648, 9.864, 22.435], [3.408, 1.42, 19.441], [4.102, 10.316, 20.474], [10.1, 6.824, 17.728], [0.402, 2.863, 22.428], [5.696, 1.113, 24.392], [2.93, 2.864, 22.628], [8.508, 8.116, 24.445], [4.402, 2.863, 24.019], [6.743, 2.693, 13.305], [7.065, 1.115, 22.92], [3.255, 1.115, 24.442], [3.006, 4.777, 17.259], [1.741, 1.167, 20.734], [7.067, 4.615, 22.918], [6.818, 3.205, 17.937], [5.063, 5.888, 20.322], [2.912, 8.732, 19.602], [0.399, 9.863, 22.429], [3.264, 5.048, 20.47], [0.4, 6.364, 22.43], [8.508, 4.616, 24.444], [1.538, 2.164, 16.703], [7.063, 8.115, 22.922], [1.817, 4.612, 22.913], [3.585, 2.082, 17.3], [3.002, 6.813, 16.529], [4.009, 10.412, 16.762], [7.606, 8.389, 20.816], [4.399, 9.863, 24.019], [1.452, 8.367, 20.819], [5.105, 0.354, 18.452], [0.129, 5.457, 19.138], [6.793, 2.863, 19.968], [1.816, 1.114, 22.912], [9.653, 6.364, 24.016], [4.812, 2.959, 19.428], [5.697, 4.613, 24.389], [6.87, 1.011, 20.724], [4.4, 6.362, 24.019], [5.651, 2.863, 22.434], [9.705, 8.958, 20.813], [2.303, 0.451, 15.771], [4.195, 8.409, 16.966], [3.255, 8.114, 24.441], [7.196, 9.32, 18.37], [0.447, 1.115, 24.384], [6.703, 4.696, 20.755], [0.062, 3.653, 16.757], [9.448, 0.182, 20.02], [0.086, 1.807, 19.682], [2.927, 9.864, 22.629], [8.176, 9.865, 22.632], [5.695, 8.114, 24.394], [10.042, 8.404, 18.968], [9.878, 7.057, 10.816], [0.403, 4.973, 14.411], [8.475, 5.663, 17.34], [3.332, 1.38, 13.738], [1.983, 4.989, 18.978], [7.216, 10.408, 14.051], [5.356, 5.582, 18.344], [8.884, 2.937, 19.352], [4.568, 5.889, 15.46], [6.312, 3.388, 11.478], [1.718, 2.9, 18.87], [6.089, 9.711, 20.059], [0.976, 6.564, 16.356], [6.635, 7.343, 16.88], [9.745, 4.044, 12.538], [2.834, 7.328, 14.534], [2.44, 7.054, 18.545], [9.001, 8.235, 16.658], [2.539, 4.986, 10.546], [8.705, 3.661, 17.373], [8.228, 0.381, 16.144]]}, "run_times": ["melt and quench of 2 cells with the learned potential PET-MAD, 64 runs (166 atoms): 2,729 to 7,114 s each on 4 vCPUs (AMD EPYC, Intel Xeon).", "r²SCAN relaxation, 127 runs (166 atoms): 375 to 3,554 s each on 16 vCPUs (AMD EPYC, Intel Xeon).", "HSE06 single point, 3 runs (166 atoms): 745 to 1,917 s each on 16 vCPUs (AMD EPYC, Intel Xeon)."]}